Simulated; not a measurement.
{"formula": "Ag2HgSiS4", "space_group": "I-42m", "property": "point defect", "of": {"defect": "Al on Si's site"}, "method": {"name": "r²SCAN supercell at one k-point, searched from several starting structures in PBEsol, corrected for its size, and set against HSE06's band edges", "program": "VASP 6.6.1, with our DFT code for the band edges and the permittivity, and pydefect 0.10.1 for the correction", "known_error": "Twenty-four acceptors' levels were 0.26 eV from measured ones on average, and mostly too deep; formation energies were 0.5 eV off for Schottky and Frenkel pairs, nearly all in halides, and a like calculation of neutral oxygen vacancies was 0.8 eV off."}, "notes": ["Charges from +3 to −1 were calculated, in a supercell of 48 atoms whose images lie 10.5 Å apart. There, at one mean-value k-point, away from Γ, VASP relaxed 14 defect structures with PBEsol, and then, with r²SCAN, the best at each charge that the defect held. A relaxation stops, often at its first step in the second functional, once it is predicted to gain under 4 meV more in the first or 8 meV in the second, and that gain is counted. One that runs out of steps may have up to 50 meV left. The size correction (after Kumagai and Oba) uses a static permittivity of 9.4 to 15.1 by axis.", "The remaining notes are on the crystal's structure and ground state.", "r²SCAN puts Cu's and Ag's filled d levels too high, so such a compound's gap is typically 0.6 to 1.1 eV too narrow, and can close."], "caution": "The crystal's structure or ground state is in some doubt; see the notes after the results.", "structure": {"cell": {"a": 5.567, "c": 11.573}, "sites": [["Ag", "4d", 0, 0.5, 0.25], ["Hg", "2a", 0, 0, 0], ["Si", "2b", 0, 0, 0.5], ["S", "8i", 0.2155, 0.2155, 0.3873]], "relaxed_in": "r²SCAN", "starting_structure": "a calculated one, made by putting other elements into a structure from the Materials Project or the Crystallography Open Database and relaxing it with the learned potential PET-OMat"}, "values": {"host_band_gap_eV": 1.53, "stable_charges": [1, 0, -1], "transition_levels": [{"charges": "+1/0", "above_valence_band_eV": 0.03, "below_conduction_band_eV": 1.51}, {"charges": "0/-1", "above_valence_band_eV": 0.09, "below_conduction_band_eV": 1.44, "kind": "shallow acceptor"}], "formation_energy_with_fermi_level_at_valence_band_top_eV": {"+2": 1.39, "+1": 1.06, "0": 1.09, "-1": 1.18}, "formation_energy_with_fermi_level_in_mid_gap_eV": 0.41, "growth_for_these_energies": {"favours_the_defect": "most", "chemical_potentials_from_elements_at_0_K_eV": {"Al": -3.39, "Si": -2.33}, "in_equilibrium_with": ["elemental S", "solid HgS from the Materials Project", "solid Ag₄HgSi₂S₇ (structure by analogy)", "solid AgAlS₂ from the Materials Project", "solid Ag₈SiS₆ from the Materials Project"]}}, "ground_state": {"method": "r²SCAN", "program": "our DFT code", "energy_above_hull_meV_per_atom": 10, "magnetic_order": "none"}, "notes_on_the_results": {"notes": ["Aligned by the mean electrostatic potential, HSE06's valence-band top lies 0.49 eV below r²SCAN's, and its conduction-band bottom 0.24 eV above r²SCAN's, whose gap is 0.80 eV with the supercell's settings. These values leave out spin–orbit coupling, which hardly changes the ground state's gap. Unless it is said below, a deep level stays put while those edges move, so its depth changes by that edge's shift.", "The level (0/−1) is shallow: no deeper state of its hole was found by a search that began in PBEsol, and a hydrogen-like model with a calculated band mass of 1.1 free-electron masses binds it by roughly 0.093 eV.", "At a charge of −1, it has 4 S at 2.24 Å, where Si had 4 S at 2.14 Å. At a charge of +1, it has 4 S at 2.18 to 2.27 Å, where Si had 4 S at 2.14 Å, and lies 0.3 Å off the site, and 2 S atoms have moved 0.7 Å off their sites, and two S have formed a bond of 2.16 Å.", "These energies put the crystal 2 meV per atom above its competing phases of other formulas, which is within the functional's error, so it is taken as level with them, which narrows the chemical potentials' range or fixes them.", "With the Fermi level less than 0.35 eV below the conduction-band bottom its energy is below zero, so it would form until it had pushed the Fermi level back.", "At a charge of +2, where it isn't stable, the last carriers may be the band's own, which only so small a cell holds near the defect. The level (+1/0) lies so near the valence-band top that the charge +1 may not be stable. This Al has no valence electron left to give once the defect's charge is −1, so at +1 the further holes are on the host's atoms. Only the nearest neighbours are listed, so longer bonds may be left out.", "The remaining notes are on the crystal's structure and ground state.", "The crystal lies 10 meV per atom above another structure of this formula, one built by analogy with a form of Cu₂HgSiS₄, in space group Pmn2_1."]}, "run_times": {"this_property": ["Our DFT code, HSE06 single point with band energies (8 atoms, 75 k-points, bands at 3 k-points): 37 s on 16 vCPUs (AMD EPYC).", "Our DFT code, r²SCAN single point with band energies (8 atoms, 147 k-points, bands at 4 k-points): 7 s on 4 vCPUs (AMD EPYC).", "Our DFT code, r²SCAN DFPT Γ-point phonons, permittivity and Born charges with their ground state (8 atoms, 147 k-points, 8×8×8 k-mesh for the density and further k-points of its own for the field's response): 43 s on 16 vCPUs (AMD EPYC).", "Our DFT code, r²SCAN DFPT Γ-point phonons with their ground state (8 atoms, 600 k-points): 47 s on 16 vCPUs (AMD EPYC).", "pydefect, finite-size charge corrections, 14 runs: 1 to 4 s each on 4 vCPUs (AMD EPYC), summing to 39 s.", "Its runs, timed or not, include those on the perfect crystal, and any on an element, but not those behind its hull of competing phases."]}}